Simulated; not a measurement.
{"material": "amorphous SiO₂/largely crystalline HfO₂ with an oxide layer of 75% Rb and 25% Ta", "family": "dipole layers between amorphous silica and largely crystalline hafnia", "design": {"dopant": "Ta", "codopant": "Rb", "share": 75}, "added_cations_1e14_per_cm2": {"Rb": 5.44, "Ta": 1.81}, "method": "Learned potentials made this structure. NEP89 quenched the two films, and PET-MAD relaxed them, and then, with every mass set to 25 u, melted the middle of the stack at 5000 K, held it at 3200 K for 4.5 ps, cooled it to 1400 K in 9 ps and then to 100 K, and relaxed it. r²SCAN at 500 eV (PAW, Γ point, dipole correction) then relaxed it for up to 12 steps, towards 0.12 eV/Å. Atoms tagged 0 stayed where the potentials put them, and those tagged 2 moved as one body. The undoped stacks' and crystalline oxides' values were calculated beforehand in the DFT code, with the same PAW files. A threshold shift is the vacuum step of a blank, which is the same stack with a layer of HfO₂, less this stack's.", "check_against_measurements": "This method missed its check: for six elements, differences between mean shifts were 0.32 V off, where 0.25 was allowed and predicting no change gives 0.44. That supports a large change's direction, and not its size. The other quantities are unchecked. No measured shift was compared for Rb.", "limits": "There is no silicon channel, gate metal or fixed charge, and the layer was put at the interface by hand. The potentials have no explicit long-range electrostatics. PET-MAD's energies favour large dipoles more than r²SCAN's do, so it probably exaggerates differences between layers. The slab's free faces can set its gap. The melt's height is fixed by an assumed volume for each oxide, which the added thickness mostly repeats.", "note": "This is one small glass. Its step scatters from glass to glass by 0.6 to 1.2 V, depending on the layer, so only the mean of many is a prediction. A state's shares are as the DFT code divides it among the atoms, and another division would give other shares.", "zero_of_the_shifts": "The blank only adds HfO₂ to HfO₂, which should shift nothing, yet its vacuum step lies 0.26 ± 0.05 V from that of the stack with no layer, for an unknown cause. So the zero of these shifts is unsure by about that much, and those from the blank were mostly more negative than the measured ones.", "threshold_shift_of_all_cells_V": {"mean": -1.514, "standard_error": 0.102, "cells": 122, "mean_from_the_stack_with_no_layer": -1.242}, "r2SCAN": {"vacuum_step_hafnia_less_silica_eV": 0.14, "slab_gap_eV": 3.816, "highest_filled_state_shares": {"O": 0.94, "Si": 0.04, "Hf": 0.0, "Rb": 0.01, "Ta": 0.01}, "lowest_empty_state_shares": {"O": 0.71, "Si": 0.26, "Hf": 0.0, "Rb": 0.03, "Ta": 0.0}, "threshold_shift_V": -1.536, "largest_force_left_eV_per_angstrom": 0.064, "dopants": {"Rb": {"effective_coordination_number": 6.16, "oxygen_bond_angstrom": 2.954, "share_of_its_oxygens_on_Si": 0.62, "share_of_its_oxygens_on_Hf": 0.31}, "Ta": {"effective_coordination_number": 4.62, "oxygen_bond_angstrom": 1.923, "share_of_its_oxygens_on_Si": 0.1, "share_of_its_oxygens_on_Hf": 0.7}}, "Si_O_Si_bridges": 46, "oxygens_on_one_Si": 4, "O_O_bonds": 0}, "structure_from_the_learned_potentials": {"cell_angstrom": [10.5, 10.5, 29.0], "elements": "O O Si O Si O O O O O Si Si O O O O O O O Si O O Si O O O O O Si O O O O Si O Si O Si O O Si O O O Si O O O Si O Si Si Si Si Si O O O O O O O O O Si Si Si Si O Si O Si O O O Hf O O O O O O O Hf Hf O O O O O Hf Hf O O O O O O Hf Hf O O Hf O Hf O O Hf Hf O Hf Hf O O Hf O Hf O O Hf O O O O O O Hf O Hf O O Hf O O O Hf O Hf Hf O O Hf Hf O O O O Rb O Ta Rb Ta O Rb Rb Rb O O O Rb", "tags": "1110110010000111110001001100101010111010100110110100000000110000011111112122121211122221112122111121111112211221122212222121222211221112112221121111111111111111", "positions_angstrom": [[2.071, 3.401, 11.692], [10.204, 4.723, 9.283], [2.111, 0.652, 9.316], [2.556, 7.418, 8.485], [1.186, 2.002, 11.716], [7.675, 2.05, 13.235], [2.048, 0.667, 7.658], [3.734, 3.728, 5.725], [1.657, 9.578, 9.622], [0.396, 8.59, 7.441], [4.088, 7.032, 8.135], [5.14, 9.681, 6.606], [4.251, 5.845, 7.048], [1.807, 0.838, 12.54], [4.969, 10.273, 11.615], [8.319, 4.232, 12.09], [0.168, 7.423, 9.728], [0.752, 5.664, 11.477], [7.866, 5.01, 7.336], [4.957, 4.532, 6.409], [5.914, 10.472, 7.808], [8.199, 0.035, 9.097], [1.022, 4.642, 8.299], [4.654, 8.32, 7.345], [6.129, 1.53, 9.961], [6.431, 8.861, 9.967], [7.579, 8.41, 7.636], [7.849, 2.363, 8.075], [8.691, 2.663, 12.142], [9.134, 9.117, 5.564], [10.255, 2.448, 12.475], [1.551, 3.405, 7.387], [7.172, 4.265, 9.7], [1.189, 8.236, 8.789], [7.211, 9.049, 12.567], [10.15, 6.0, 10.315], [4.88, 7.824, 11.84], [7.139, 3.821, 8.155], [3.428, 5.675, 11.572], [9.204, 5.132, 5.193], [2.133, 4.864, 11.05], [6.347, 9.361, 5.531], [3.873, 10.435, 5.933], [2.208, 4.863, 9.404], [6.014, 9.023, 11.573], [7.524, 7.031, 5.45], [6.119, 5.618, 11.59], [1.003, 1.581, 10.094], [2.306, 0.413, 6.075], [3.545, 1.155, 9.966], [7.704, 5.474, 5.787], [7.001, 9.549, 8.631], [0.225, 5.644, 5.58], [2.143, 3.384, 5.845], [7.676, 8.526, 6.011], [5.615, 3.677, 7.626], [6.231, 4.824, 5.381], [2.024, 1.841, 5.341], [4.829, 6.567, 9.484], [8.584, 1.972, 10.69], [0.423, 7.21, 5.124], [0.58, 5.734, 7.174], [1.295, 9.807, 5.409], [1.266, 4.502, 5.016], [0.193, 8.676, 5.849], [4.8, 6.404, 11.1], [7.52, 5.119, 11.013], [7.664, 1.524, 9.464], [8.617, 6.297, 10.716], [6.028, 2.118, 13.676], [5.7, 0.858, 14.528], [4.876, 1.235, 10.968], [9.17, 6.811, 22.15], [3.999, 2.816, 20.016], [7.42, 9.564, 23.923], [5.673, 8.275, 23.543], [4.528, 2.86, 17.243], [2.174, 4.291, 21.96], [1.554, 8.218, 17.86], [3.924, 1.881, 23.982], [9.337, 5.311, 18.322], [5.112, 2.268, 12.235], [5.723, 5.082, 18.446], [9.176, 3.032, 23.548], [0.422, 0.447, 22.449], [5.678, 4.283, 21.963], [0.426, 1.881, 23.976], [2.291, 0.121, 18.322], [0.45, 2.925, 20.175], [7.481, 5.407, 20.261], [9.171, 8.276, 23.542], [9.047, 9.241, 19.816], [3.917, 9.565, 23.917], [7.421, 7.124, 23.97], [5.67, 0.326, 18.326], [3.918, 0.101, 20.307], [3.96, 5.384, 20.254], [7.164, 5.557, 16.545], [7.422, 5.692, 22.443], [7.533, 1.426, 18.488], [7.332, 8.127, 19.98], [2.117, 5.59, 18.396], [5.624, 9.265, 19.722], [9.31, 2.582, 18.323], [2.152, 9.275, 19.826], [3.919, 7.126, 23.969], [3.922, 4.321, 23.915], [2.139, 4.069, 19.814], [0.436, 1.418, 18.581], [0.418, 9.566, 23.914], [3.92, 5.694, 22.443], [7.472, 6.53, 18.445], [7.028, 2.775, 17.06], [7.426, 1.879, 23.984], [3.923, 0.447, 22.455], [0.424, 4.322, 23.911], [4.1, 6.374, 18.335], [5.676, 9.534, 21.965], [2.173, 6.814, 22.145], [5.676, 3.029, 23.55], [2.175, 1.561, 22.161], [3.785, 8.102, 19.603], [5.672, 6.808, 22.153], [0.393, 8.125, 20.154], [2.17, 9.537, 21.959], [9.174, 4.286, 21.96], [2.175, 3.033, 23.546], [5.675, 1.558, 22.168], [3.843, 1.482, 18.511], [2.068, 2.652, 18.314], [9.173, 1.562, 22.164], [7.424, 0.444, 22.456], [0.426, 5.422, 20.333], [7.402, 0.151, 20.297], [7.346, 2.83, 19.945], [2.171, 8.278, 23.539], [0.411, 0.17, 20.228], [5.672, 3.941, 20.023], [0.421, 5.696, 22.438], [7.427, 4.32, 23.918], [9.166, 9.537, 21.963], [9.225, 3.988, 19.843], [0.348, 6.727, 18.713], [0.422, 7.126, 23.965], [5.738, 7.712, 18.104], [9.029, 0.056, 18.275], [0.538, 0.798, 16.581], [8.564, 10.36, 14.986], [3.008, 9.8, 15.613], [1.4, 9.579, 16.396], [9.347, 3.922, 15.846], [5.773, 4.188, 16.403], [9.12, 7.795, 18.239], [2.969, 2.026, 14.814], [9.631, 9.581, 11.488], [5.485, 8.726, 15.306], [5.808, 3.528, 14.562], [0.414, 8.811, 15.1], [4.353, 5.567, 16.466], [2.471, 8.837, 13.02]]}, "structure_after_r2SCAN": {"cell_angstrom": [10.5, 10.5, 29.0], "elements": "O O Si O Si O O O O O Si Si O O O O O O O Si O O Si O O O O O Si O O O O Si O Si O Si O O Si O O O Si O O O Si O Si Si Si Si Si O O O O O O O O O Si Si Si Si O Si O Si O O O Hf O O O O O O O Hf Hf O O O O O Hf Hf O O O O O O Hf Hf O O Hf O Hf O O Hf Hf O Hf Hf O O Hf O Hf O O Hf O O O O O O Hf O Hf O O Hf O O O Hf O Hf Hf O O Hf Hf O O O O Rb O Ta Rb Ta O Rb Rb Rb O O O Rb", "tags": "1110110010000111110001001100101010111010100110110100000000110000011111112122121211122221112122111121111112211221122212222121222211221112112221121111111111111111", "positions_angstrom": [[2.006, 3.363, 11.681], [10.199, 4.712, 9.275], [2.059, 0.656, 9.298], [2.556, 7.418, 8.485], [1.117, 1.966, 11.661], [7.561, 1.945, 13.108], [2.048, 0.667, 7.658], [3.734, 3.728, 5.725], [1.628, 9.581, 9.619], [0.396, 8.59, 7.441], [4.088, 7.032, 8.135], [5.14, 9.681, 6.606], [4.251, 5.845, 7.048], [1.754, 0.757, 12.398], [4.872, 10.205, 11.449], [8.299, 4.181, 12.101], [0.174, 7.406, 9.722], [0.75, 5.648, 11.474], [7.866, 5.01, 7.336], [4.957, 4.532, 6.409], [5.914, 10.472, 7.808], [8.215, 0.01, 9.086], [1.022, 4.642, 8.299], [4.654, 8.32, 7.345], [6.131, 1.468, 9.898], [6.418, 8.807, 9.923], [7.579, 8.41, 7.636], [7.849, 2.363, 8.075], [8.636, 2.601, 12.107], [9.134, 9.117, 5.564], [10.198, 2.38, 12.462], [1.551, 3.405, 7.387], [7.171, 4.269, 9.696], [1.189, 8.236, 8.789], [7.144, 9.067, 12.51], [10.152, 5.987, 10.313], [4.87, 7.776, 11.812], [7.139, 3.821, 8.155], [3.43, 5.614, 11.566], [9.204, 5.132, 5.193], [2.117, 4.826, 11.051], [6.347, 9.361, 5.531], [3.873, 10.435, 5.933], [2.203, 4.848, 9.406], [5.96, 8.999, 11.505], [7.524, 7.031, 5.45], [6.119, 5.584, 11.597], [0.946, 1.613, 10.023], [2.306, 0.413, 6.075], [3.508, 1.172, 9.854], [7.704, 5.474, 5.787], [7.001, 9.549, 8.631], [0.225, 5.644, 5.58], [2.143, 3.384, 5.845], [7.676, 8.526, 6.011], [5.615, 3.677, 7.626], [6.231, 4.824, 5.381], [2.024, 1.841, 5.341], [4.82, 6.53, 9.476], [8.591, 1.986, 10.629], [0.423, 7.21, 5.124], [0.58, 5.734, 7.174], [1.295, 9.807, 5.409], [1.266, 4.502, 5.016], [0.193, 8.676, 5.849], [4.796, 6.349, 11.091], [7.523, 5.093, 11.027], [7.669, 1.494, 9.434], [8.624, 6.268, 10.738], [5.89, 2.01, 13.5], [5.511, 0.73, 14.299], [4.826, 1.183, 10.838], [8.958, 6.442, 21.667], [3.644, 2.438, 19.824], [7.208, 9.195, 23.441], [5.46, 7.906, 23.061], [4.742, 2.732, 17.562], [1.962, 3.922, 21.478], [1.332, 7.922, 17.354], [3.712, 1.512, 23.5], [9.124, 5.054, 17.849], [5.012, 2.222, 12.067], [5.636, 4.97, 18.087], [8.964, 2.664, 23.065], [0.209, 0.078, 21.967], [5.466, 3.914, 21.481], [0.214, 1.512, 23.494], [2.075, -0.192, 17.886], [0.258, 2.584, 19.657], [7.373, 5.108, 19.817], [8.958, 7.907, 23.06], [8.866, 8.98, 19.335], [3.705, 9.196, 23.435], [7.209, 6.755, 23.488], [5.439, 0.02, 17.865], [3.718, -0.248, 19.845], [3.739, 5.027, 19.741], [7.026, 5.356, 16.096], [7.21, 5.323, 21.961], [7.287, 1.181, 17.977], [7.157, 7.817, 19.546], [1.914, 5.307, 17.936], [5.446, 8.949, 19.248], [9.105, 2.314, 17.836], [1.92, 8.926, 19.358], [3.707, 6.757, 23.487], [3.71, 3.952, 23.433], [1.922, 3.743, 19.348], [0.227, 1.135, 18.111], [0.205, 9.198, 23.432], [3.708, 5.325, 21.961], [7.311, 6.304, 18.096], [6.944, 2.464, 16.432], [7.214, 1.51, 23.502], [3.71, 0.078, 21.973], [0.211, 3.953, 23.429], [3.9, 6.095, 17.919], [5.464, 9.165, 21.483], [1.96, 6.445, 21.663], [5.464, 2.66, 23.068], [1.962, 1.192, 21.679], [3.562, 7.779, 19.161], [5.459, 6.439, 21.671], [0.21, 7.782, 19.7], [1.957, 9.168, 21.477], [8.962, 3.917, 21.478], [1.963, 2.664, 23.063], [5.463, 1.189, 21.686], [3.637, 1.141, 18.284], [1.957, 2.341, 17.805], [8.96, 1.193, 21.681], [7.211, 0.076, 21.974], [0.21, 5.076, 19.845], [7.187, -0.175, 19.797], [7.108, 2.555, 19.426], [1.959, 7.909, 23.057], [0.172, -0.17, 19.727], [5.341, 3.569, 19.473], [0.209, 5.327, 21.956], [7.214, 3.951, 23.436], [8.954, 9.168, 21.481], [8.997, 3.698, 19.366], [0.154, 6.418, 18.248], [0.21, 6.757, 23.483], [5.539, 7.49, 17.663], [8.802, -0.186, 17.789], [0.374, 0.554, 16.104], [8.336, 10.212, 14.862], [2.833, 9.536, 15.186], [1.211, 9.324, 15.934], [9.263, 3.742, 15.39], [5.734, 4.013, 16.126], [8.951, 7.567, 17.784], [2.829, 1.876, 14.709], [9.647, 9.45, 11.7], [5.332, 8.554, 14.993], [5.594, 3.428, 14.279], [0.227, 8.633, 14.574], [4.139, 5.163, 16.111], [2.376, 8.692, 12.643]]}, "run_times": ["melt and quench of 2 cells with the learned potential PET-MAD, 64 runs (160 atoms): 2,483 to 6,581 s each on 4 vCPUs (AMD EPYC, Intel Xeon).", "r²SCAN relaxation, 122 runs (160 atoms): 119 to 1,539 s each on 16 vCPUs (AMD EPYC, Intel Xeon).", "HSE06 single point, 3 runs (160 atoms): 380 to 467 s each on 16 vCPUs (AMD EPYC)."]}